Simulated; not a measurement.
{"formula": "Fe2IrO6", "space_group": "P4_2/mnm", "property": "band gap", "method": {"name": "HSE06, without phonons or spin–orbit coupling", "program": "dft", "known_error": "In our tests on 44 magnetic insulators of 3d metals, HSE06 missed the measured gap, mostly an edge of absorption, by 0.7 eV on average, and was usually too wide."}, "notes": ["HSE06 with spin–orbit coupling isn't set up here for magnets.", "Spin–orbit coupling, which is left out, may change this gap.", "An atomic sphere holds only a third to three quarters of a 4d or 5d ion's spin.", "The remaining notes are on the crystal's structure and ground state.", "The magnetic orders were compared without spin–orbit coupling, which is strong on Ir, and can change which is lowest.", "r²SCAN+U can choose the wrong magnetic order, or give one to a crystal that really has none."], "caution": "Some of these results are doubtful; see the notes after them.", "values": {"band_gap_eV": 0.62, "gap_type": "direct", "valence_top_at": "X", "conduction_bottom_at": "X", "least_direct_gap_eV": 0.62, "band_gap_with_spin_orbit_eV": null, "sizes_of_the_largest_moments_within_atomic_spheres_μB": {"Fe": 3.93, "Ir": 1.1, "O": 0.14}}, "structure": {"cell": {"a": 4.54, "c": 9.13}, "sites": [["Fe", "4e", 0, 0, 0.3329], ["Ir", "2a", 0, 0, 0], ["O", "4f", 0.2933, 0.2933, 0], ["O", "8j", 0.3038, 0.3038, 0.3374]], "relaxed_in": "r²SCAN+U (U = 2.5 eV on Fe)", "starting_structure": "a guess, made by putting other elements into another crystal's structure, and relaxing or resizing it with learned potentials"}, "ground_state": {"method": "r²SCAN+U", "program": "dft", "energy_above_hull_meV_per_atom": 25, "band_gap_eV": 0.0, "band_gap_with_spin_orbit_eV": 0.0, "magnetic_order": "antiferromagnetic"}, "notes_on_the_results": {"notes": ["Those differ slightly, which adds to the error of any difference between the runs, and can by itself fail a check.", "HSE06 can hold up moments and open a false gap in a compound of a 4d or 5d metal that is really a metal, as many ruthenates and molybdates are.", "The structure was relaxed as a metal's, since r²SCAN+U leaves it no gap.", "The remaining notes are on the crystal's structure and ground state.", "Learned potentials relaxed some other structures of this formula and put them higher, and DFT didn't calculate them, so one may still be lower.", "The crystal comes out as a metal with its U, which suits insulators: a U favours moments, and an order of charges or orbitals that would open a gap can be missed."]}, "run_times": {"this_property": ["HSE06 single point with band energies, 2 runs (18 atoms, 72 k-points, spin-polarised): 68 s (bands at 4 k-points) and 72 s (bands at 11 k-points) on 16 vCPUs (AMD EPYC).", "PBEsol+U single point, 6 runs (18 atoms, 16 k-points, spin-polarised): 5 to 8 s each on 4 vCPUs (AMD EPYC), summing to 41 s.", "PBEsol+U search for the lowest filling of the orbitals (18 atoms, 16 k-points, spin-polarised, light settings): 27 s on 4 vCPUs (AMD EPYC).", "HSE06 single point with band energies (18 atoms, 72 k-points, bands at 13 k-points, spin-polarised): 9.7 min on 16 vCPUs (AMD EPYC).", "Together these used 3.3 vCPU-hours."]}}